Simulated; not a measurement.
{"formula": "Nb2Co3Ir3", "space_group": "P-6m2", "property": "electric field gradients and quadrupole couplings", "method": {"name": "r²SCAN", "program": "dft", "known_error": "These runs use the DFT code's usual PAW data, as the ground state did."}, "notes": ["The gradients are for atoms at rest. Vzz is the tensor's principal value of largest size. A coupling is the size of eQVzz/h, for the isotope's tabulated quadrupole moment Q (Stone, IAEA, INDC(NDS)-0833, 2021). A site's number counts its element's sites in the structure's order.", "Spin–orbit coupling is left out, which can move the gradients at and beside Ir. In our tests it moved some heavy elements' by next to nothing, and Bi's in Bi₂Se₃ by over half.", "The remaining notes are on the crystal's structure and ground state.", "r²SCAN puts the magnetic metals Cr, Fe and Co too low in energy beside many of their compounds, so one that has been made can seem unstable, most of all where that element is among its competing phases.", "r²SCAN can give a metal moments that are too large, or that the real one lacks, and can choose the wrong order."], "caution": "Some of these results are doubtful; see the notes after them.", "values": {"sites": {"Nb1": {"Vzz_1e21_V_per_m2": -9.91, "asymmetry": 0.18, "isotope": "93Nb", "quadrupole_coupling_size_MHz": 76.7, "highest_NQR_line_MHz": 12.7}, "Nb2": {"Vzz_1e21_V_per_m2": 4.22, "asymmetry": 0.17, "isotope": "93Nb", "quadrupole_coupling_size_MHz": 32.7, "highest_NQR_line_MHz": 5.43}, "Co": {"Vzz_1e21_V_per_m2": 3.49, "asymmetry": 0.83, "isotope": "59Co", "quadrupole_coupling_size_MHz": 35.4, "highest_NQR_line_MHz": 7.03}, "Ir": {"Vzz_1e21_V_per_m2": 9.71, "asymmetry": 0.02, "Vzz_axis": "at right angles to c (towards a neighbouring Nb)", "isotope": "191Ir", "quadrupole_coupling_size_MHz": 192, "highest_NQR_line_MHz": 95.8}}}, "structure": {"cell": {"a": 5.448, "c": 4.303}, "sites": [["Nb", "1a", 0, 0, 0], ["Nb", "1d", "1/3", "2/3", 0.5], ["Co", "3j", 0.4999, 0.5001, 0], ["Ir", "3k", 0.8279, 0.1721, 0.5]], "relaxed_in": "r²SCAN", "starting_structure": "a calculated one from the Open Quantum Materials Database"}, "ground_state": {"method": "r²SCAN", "program": "dft", "energy_above_hull_meV_per_atom": 9, "magnetic_order": "antiferromagnetic"}, "notes_on_the_results": {"notes": ["At Ir, a coarser mesh of k-points changes the gradient by 5%.", "Among the atoms of Ir, Vzz lies along 3 different directions.", "By Löwdin's projections in the DFT code, Ir's d orbitals hold 7.94 electrons, and dxy + dx²−y² − (dxz + dyz)/2 − dz² is +0.03, with z along the axis of Vzz. These counts move charge from anions to cations, so they compare only between sites with like neighbours, and to about 0.03 electron. A positive imbalance makes Vzz more positive, but uneven p orbitals, which aren't counted, often outweigh it.", "The gradient at Ir is less sure than the known error says.", "At Nb1, Nb2 and Co, a coarser mesh of k-points may change the gradient by up to a quarter, or by 0.04 × 10²¹ V/m² where it is small.", "The gradients are those of the magnetic state, whose order, uneven filling of the orbitals or slight distortion can give a site a gradient or an asymmetry that the structure's symmetry forbids. Where it makes a site's atoms differ, the largest is given. Vzz runs from +6.62 to +9.71 at Ir and from +2.91 to +3.49 at Co. An NQR line leaves out the hyperfine field of that order, which would split it.", "Where the asymmetry is near 1, Vzz's sign and axis say little.", "The remaining notes are on the crystal's structure and ground state.", "A non-collinear magnetic order, of which none was calculated, is likely to be lower.", "In its magnetic order, a distortion strains the crystal by up to 0.3% and shifts atoms by up to 0.03 Å, which is averaged out in the structure that is given."]}, "run_times": {"this_property": ["r²SCAN single point with electric field gradients (16 atoms, 880 k-points, spin-polarised): 5.5 min on 16 vCPUs (Intel Xeon).", "r²SCAN single point with electric field gradients on a coarser k-mesh as a check (16 atoms, 392 k-points, spin-polarised): 93 s on 16 vCPUs (Intel Xeon).", "r²SCAN single point (16 atoms, 392 k-points, spin-polarised): 58 s on 16 vCPUs (AMD EPYC).", "Together these used 2.1 vCPU-hours."]}}